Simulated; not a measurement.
{"formula": "SrMnSeO6", "space_group": "P312", "property": "surface energy and band edges", "of": {"face": "(1 0 -1 1)", "terminations": ["1.5 O (out of 2 O), with Se at 0.45 Å beneath it as cut", "0.5 O (out of 2 O), with 2 O at 1.23 Å and Mn at 1.72 Å beneath it as cut"]}, "method": {"name": "r²SCAN+U (U = 1.7 eV on Mn) on a slab", "program": "dft"}, "notes": ["The cut shares one plane's atoms unevenly between the two sides, and a face that ends in a whole plane can have very different values.", "The cut breaks 4.4 Mn–O (1.90 Å), 4.4 Se–O (1.80 Å) and 4.4 Sr–O (2.51 Å) bonds per nm², for the two new faces together.", "The slab's two sides differ, so its energy and stress are their means, and any pair of numbers is in the order of the terminations.", "With a U, the d or f electrons at a face may have several states, and no other was sought.", "The slab is bare and stoichiometric. A learned potential (PET-OMat) chose its cut.", "The remaining notes are on the crystal's structure and ground state.", "In our tests on oxides, the gap in r²SCAN with a U missed measured ones by 0.5 eV on average, and was about as often too wide as too narrow.", "r²SCAN+U can choose the wrong magnetic order, or give one to a crystal that really has none."], "caution": "Some of these results are doubtful; see the notes after them.", "values": {"mean_surface_energy_J_per_m2": null, "ionisation_energy_eV": null, "electron_affinity_eV": null}, "structure": {"cell": {"a": 4.91, "c": 5.411}, "sites": [["Sr", "1a", 0, 0, 0], ["Mn", "1d", "1/3", "2/3", 0.5], ["Se", "1f", "2/3", "1/3", 0.5], ["O", "6l", 0.3873, 0.0145, 0.6902]], "relaxed_in": "r²SCAN+U (U = 1.7 eV on Mn)", "starting_structure": "a calculated one, made by putting other elements into a structure from the Materials Project or the Crystallography Open Database and relaxing it with the learned potential PET-OMat", "slab": {"atoms": 108, "thickness_A": 20.1, "surface_cell": {"a": 7.31, "b": 9.82, "gamma": 70.4}}}, "ground_state": {"method": "r²SCAN+U", "program": "dft", "energy_above_hull_meV_per_atom": 81, "magnetic_order": "antiferromagnetic"}, "notes_on_the_results": {"notes": ["As cut, the slab has an electric field inside, from a polar cut or from charge that passes between its sides, and it wasn't relaxed. Another termination of this face needn't have one. Such a field tilts a slab's levels, and makes its energy depend on its thickness. So its figures are unreliable, and none is given as a value."], "on_the_method": {"known_error": "None applies, since it gives no value."}}, "run_times": {"this_property": ["The learned potential PET-OMat, first guess at the structure, which DFT may not use (18 atoms): 16 s on 4 vCPUs (Intel Xeon).", "The learned potential PET-OMat, screening and relaxations of candidate slabs, 5 runs: from 58 s (at most 96 atoms, 1 face) to 6.9 min (at most 96 atoms, 11 faces) on 16 vCPUs (AMD EPYC), summing to 16 min.", "r²SCAN+U single point, 19 runs (spin-polarised): from 11 s (18 atoms, 75 k-points) to 27 min (108 atoms, 48 k-points, cell with vacuum) on 16 vCPUs, summing to 1.8 h.", "r²SCAN+U single point, 2 runs (18 atoms, 60 k-points, spin-polarised): 41 to 54 s each on 4 vCPUs (AMD EPYC).", "r²SCAN+U relaxation in a fixed cell, 7 runs (spin-polarised, cell with vacuum): from 43 s (36 atoms, 8 k-points, 5 steps) to 13 min (90 atoms, 32 k-points, 8 steps) on 16 vCPUs, summing to 26 min.", "r²SCAN+U single point with band energies, 3 runs (spin-polarised, cell with vacuum): from 2.2 min (54 atoms, 15 k-points, bands at 29 k-points) to 17 min (90 atoms, 66 k-points, bands at 22 k-points) on 16 vCPUs (AMD EPYC), summing to 25 min.", "r²SCAN+U single point with band energies (18 atoms, 45 k-points, bands at 1 k-point, spin-polarised): 35 s on 4 vCPUs (Intel Xeon).", "HSE06 single point with band energies (18 atoms, 45 k-points, bands at 3 k-points, spin-polarised): 72 s on 16 vCPUs (AMD EPYC).", "HSE06 single point, 3 runs (spin-polarised, cell with vacuum): from 1.7 min (36 atoms, 6 k-points) to 6.0 min (54 atoms, 10 k-points) on 16 vCPUs (AMD EPYC), summing to 11 min.", "Together these used 49 vCPU-hours.", "These runs were for 5 cuts of its faces together."]}}